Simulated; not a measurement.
{"formula": "MoNi2Rh", "space_group": "I-4m2", "property": "plasma frequency and Fermi velocity", "method": {"name": "r²SCAN", "program": "The DFT code and BoltzTraP2 26.3.1", "known_error": "In our tests on 28 metals, its plasma frequencies missed the measured ones by 13% in the median and were mostly too high, most of all in the magnets Fe and FeSn, at 1.7 and 2.6 times the measured."}, "notes": ["BoltzTraP2 interpolated the bands from 330 irreducible k-points. The sums over the Fermi surface are at 300 K, without spin–orbit coupling. The plasma frequency is Drude's, unscreened. All electrons are taken to have one mean free path λ, which isn't calculated. Correlations that make electrons heavier are left out."], "caution": "The crystal's structure or ground state is in some doubt; see the notes after the results.", "values": {"plasma_frequency_eV": 4.84, "rms_fermi_velocity_1e5_m_per_s": 3.79, "resistivity_times_mean_free_path_1e-16_ohm_m2": 8.46, "lowest_plasma_frequency_eV": 4.23, "highest_plasma_frequency_eV": 5.12, "resistivity_times_mean_free_path_along_best_axis_1e-16_ohm_m2": 7.7, "resistivity_times_mean_free_path_along_worst_axis_1e-16_ohm_m2": 10.6}, "structure": {"cell": {"a": 3.649, "c": 7.488}, "sites": [["Mo", "2a", 0, 0, 0], ["Ni", "2b", 0, 0, 0.5], ["Ni", "2c", 0, 0.5, 0.25], ["Rh", "2d", 0, 0.5, 0.75]], "relaxed_in": "r²SCAN", "starting_structure": "a calculated one from the Alexandria database"}, "ground_state": {"method": "r²SCAN", "program": "dft", "energy_above_hull_meV_per_atom": 25, "magnetic_order": "none"}, "notes_on_the_results": {"notes": ["The plasma frequency is 5.12 eV in the ab plane and 4.23 along c, with a root mean square of 4.84. On their own k-mesh, these sums have 0.78 states per eV and atom at the Fermi level.", "The resistivity times λ is 7.70 × 10⁻¹⁶ Ω m² in the ab plane and 10.6 along c, with a harmonic mean of 8.46.", "The remaining notes are on the crystal's structure and ground state.", "The crystal lies 25 meV per atom above another structure of this formula, one built by analogy with a form of MoNi₂Ir, in space group Pnma."]}, "run_times": {"this_property": ["r²SCAN single point with band energies, 3 runs (4 atoms, 864 k-points): from 19 s (bands at 153 k-points) to 31 s (bands at 320 k-points) on 4 vCPUs (Intel Xeon), summing to 75 s.", "BoltzTraP2, band interpolation and Boltzmann transport, 2 runs (4 atoms, 4 bands): 5 s (153 irreducible k-points) and 5 s (330 irreducible k-points) on 4 vCPUs (AMD EPYC).", "Together these used 5.7 vCPU-minutes."]}}